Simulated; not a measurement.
{"film": "amorphous In–Ga oxide (In:Ga = 2:1)", "defect": "one added H", "method": "Plane-wave PAW DFT in VASP 6.6.1, with the potentials In_d, Ga_d_GW, Zn, O and H, at 450 eV, in a periodic amorphous cell of about 72 metal atoms, made self-consistent at the one k-point (¼, ¼, ¼). Each run begins with a rough one in PBEsol, which in a charged cell gives a BRMIX warning, as it starts from neutral atoms. Every run is a single point at a structure that r²SCAN relaxed in our DFT code, in a cell that a learned potential had quenched. A defect's structure is a minimum from a search about one site. It needn't be the lowest there, nor its charge the stable one. The cell has one defect for about 100 O, and a uniform background cancels any charge. Its O are matched to the perfect film's by the least movement, which also names any vacant site, and a distance from the defect is from the nearest of that site and its H. r²SCAN and LAK are meta-GGAs, and HSE06 is a screened hybrid. A quadrupole coupling, as NMR sees it, is C_Q = eQV_zz/h, where V_zz is the largest principal value in size of the electric field gradient at the nucleus, with the atoms at rest and no spin. η is that tensor's asymmetry, from 0 to 1, and near 1 the sign of C_Q means little. Q is 2.85783 for ²H, −25.58 for ¹⁷O, 772 for ¹¹⁵In, 107 for ⁷¹Ga and 122 for ⁶⁷Zn, in mb (Pyykkö, Mol. Phys. 116, 1328, 2018), the last good to 8%. The cores are frozen, so their polarisation is left out. The atoms described are any H, any hydroxyl's O, the nearest metal to any H on metal and, where electrons are trapped, the nearby metal or pair of metals whose spheres gain most s electrons in r²SCAN. Beside an H, those must also match the metals that hold the electrons in our DFT code. If that leaves no O or no metal, the most changed one is added, which is that within 4 Å whose 1s level the defect moves most, up or down. In, Ga and Zn count as bonded to O within 2.65, 2.35 and 2.5 Å, and to H within 2.45, 2.2 and 2.25, and H to O within 1.3.", "film's_making": "The film is modelled by 8 cubic, periodic and stoichiometric cells of 180 atoms, with no surface and no hydrogen of their own. A learned potential cooled each from a melt, at 10 K/ps from 1,900 to 700 K, at no pressure. r²SCAN relaxed the cells to zero pressure, though a cube keeps a shear stress of about 1 GPa, and aged them: it put a vacancy (neutral, and +2) or a proton at each O, or a hydride beside each metal atom, relaxed, undid that and relaxed again, and kept any form that was over 0.04 eV lower with no O–O or metal–metal bond. A wider search can still find lower ones. A sputtered or ALD film isn't made so, and its structure may differ.", "known_errors": "Against PySCF's r²SCAN with all electrons in 11 small molecules, the gradients at In, Ga and Zn were on average 10 to 12% too small with the usual potentials, and 2 to 4% with semicore ones, which free the next s and p shells. With either they were about 4% too small at O, and 3% too large at H. In four cells of amorphous InGaZnO₄, semicore potentials raised In's by 10%, Ga's by 9% and Zn's by 4%. No value here is corrected for that. In five defects' cells with the usual potentials, a cutoff of 600 eV or four k-points moved an element's in r²SCAN by under 1% on average. No larger cell was tried, and no second code has repeated a film.", "lab_check": "Against seven measured couplings of Zn, Ga and O in crystalline oxides and hydroxides, r²SCAN's median miss was 20%, which misses our bar of 15%, LAK's 20% and HSE06's 18%. r²SCAN's were 20 to 26% too small at three Ga, 43% at the one Zn, and up to 17% too large at three O. With semicore potentials, which we tried afterwards, its median miss was 18%. We found none at In or H, or in a film.", "series": "Quadrupole couplings: added H atoms in amorphous In–Ga oxide (In:Ga = 2:1)", "cell": {"name": "cell 4, site 80", "atoms_with_no_defect": "In48 Ga24 O108", "side_Å": 13.19, "film's_density_g/cm³": 6.44}, "charge": "−1", "hydrogen_is": "a hydroxyl", "atoms_within_4_Å_of_the_defect_or_described_below,_by_their_numbers_in_this_cell,_xyz_in_Å": "H 180: 0.00 0.00 0.00; O 108: 0.89 -0.23 -0.36; O 122: -1.64 0.67 0.89; Ga 53: 1.98 -0.75 1.14; In 18: -0.05 2.43 0.71; O 80: -1.42 -0.49 -2.24; In 17: 0.30 -1.61 -2.16; In 33: -2.80 -0.32 -0.65; In 7: 1.95 1.30 -1.88; O 129: 1.07 -2.60 1.10; O 161: 0.03 2.14 -2.20; O 92: 1.06 -0.56 2.86; O 78: -2.49 -2.24 0.54; O 99: 2.89 0.86 1.62; In 15: -0.88 0.50 3.30; Ga 65: -1.30 1.18 -3.05; O 113: 1.67 -0.37 -3.14; O 84: -0.67 -3.31 -1.46; O 137: -0.30 2.43 2.84; O 170: -1.39 -1.46 3.28; O 100: -2.04 3.34 0.51; O 90: 3.75 0.59 -1.09; O 133: 2.12 -2.82 -1.79; O 102: -2.88 1.74 -2.13; O 162: 3.58 -1.65 0.67", "about_this_form": ["This form is a minimum in r²SCAN, but not in HSE06. Relaxing it in HSE06 in our DFT code led to another structure, with a move of 0.6 Å and a formation energy about 0.1 eV lower. All values here, HSE06's included, are at r²SCAN's structure.", "In r²SCAN this form's highest filled level lies over the conduction edge or within 0.3 eV of it, so in a larger cell the band may take its electrons.", "Its H is bonded as at charge +1, and metals nearby trap the two further electrons. Except in Ga-rich films with no In, such forms nearly always lie over their site's form at +1 in HSE06, even with the Fermi level at the conduction edge."], "nuclei": [{"nucleus": "²H of atom 180", "is": "a hydroxyl's H", "neighbours_(and_how_many_O_each_metal_has)": "nearest O at 0.984 and 1.98 Å; its O has Ga at 1.93 Å (5 O), In at 2.34 Å (6 O), In at 2.40 Å (5 O)", "C_Q_MHz": {"r²SCAN": 0.238, "LAK": 0.236, "HSE06": 0.239}, "η": {"r²SCAN": 0.04, "LAK": 0.04, "HSE06": 0.04}}, {"nucleus": "¹⁷O of atom 108", "is": "a hydroxyl's O", "neighbours_(and_how_many_O_each_metal_has)": "Ga at 1.93 Å (5 O), In at 2.34 Å (6 O), In at 2.40 Å (5 O); H at 0.984 Å", "from_the_defect_Å": 0.98, "in_the_perfect_film": "Ga at 1.90 Å (5 O), In at 2.12 Å (5 O), In at 2.24 Å (5 O), In at 2.26 Å (6 O)", "moved_from_there_Å": 0.67, "in_the_perfect_film_in_r²SCAN": {"C_Q_MHz": -3.22, "η": 0.6}, "C_Q_MHz": {"r²SCAN": -5.61, "LAK": -5.93, "HSE06": -5.59}, "η": {"r²SCAN": 0.69, "LAK": 0.63, "HSE06": 0.75}}, {"nucleus": "¹¹⁵In of atom 18", "is": "a metal with a share of the trapped electrons", "neighbours": "O at 2.14, 2.20 and 2.38 Å; nearest metal In at 3.33 Å", "from_the_defect_Å": 2.53, "in_the_perfect_film": "O at 2.08, 2.11, 2.12, 2.15 and 2.46 Å; nearest metal In at 3.30 Å", "moved_from_there_Å": 0.65, "s_electrons_gained_in_r²SCAN": 0.29, "in_the_perfect_film_in_r²SCAN": {"C_Q_MHz": -190, "η": 0.04}, "C_Q_MHz": {"r²SCAN": -257, "LAK": -271, "HSE06": -276}, "η": {"r²SCAN": 0.92, "LAK": 0.86, "HSE06": 0.87}}], "other_atoms_within_4_Å": {"columns": "the atom (and its neighbours), its distance from the defect in Å, C_Q in MHz in the perfect film in r²SCAN, the same here in r²SCAN, LAK and HSE06, and η here in r²SCAN", "rows": ["O 122 (In4, was In3) 1.98 2.26 3.37 3.16 3.58 0.54", "Ga 53 (5 O) 2.40 14.6 13.0 13.1 13.3 0.28", "O 80 (In2Ga) 2.70 4.28 4.41 4.03 4.67 0.20", "In 17 (6 O) 2.71 228 343 341 358 0.30", "In 33 (6 O) 2.89 258 259 258 271 0.27", "In 7 (5 O) 3.00 278 332 327 345 0.51", "O 129 (In3Ga) 3.02 -1.73 2.99 2.73 3.20 0.62", "O 161 (In2Ga, was In3Ga) 3.07 -2.27 3.94 3.73 4.30 0.28", "O 92 (In3Ga) 3.10 2.52 -1.91 -1.91 1.92 0.89", "O 78 (In3Ga, was In2Ga) 3.39 -5.05 -4.34 -4.10 -4.53 0.64", "O 99 (In2Ga) 3.42 5.23 4.80 4.48 5.15 0.36", "In 15 (6 O, was 5 O) 3.45 -342 -407 -405 -432 0.39", "Ga 65 (4 O) 3.52 -17.8 15.9 16.1 16.6 0.84", "O 113 (In3) 3.58 2.62 3.01 2.80 3.12 0.46", "O 84 (In3Ga) 3.68 1.99 2.01 1.88 2.14 0.56", "O 137 (In3) 3.75 5.94 5.71 5.28 5.85 0.20", "O 170 (In2Ga) 3.85 5.11 4.86 4.57 5.06 0.49", "O 100 (In3Ga) 3.95 2.60 -2.21 -2.11 -2.30 0.28", "O 90 (In2Ga) 3.95 4.47 5.16 4.81 5.38 0.74", "O 133 (In3Ga) 3.96 -2.15 3.69 3.50 3.86 0.24", "O 102 (In3Ga) 3.98 -2.05 -2.45 -2.35 -2.49 0.55", "O 162 (InGa2) 4.00 3.72 3.78 3.51 3.97 0.89"]}, "run_times": ["r²SCAN ground state, with core levels and field gradients, in VASP, 2 runs (180 to 181 atoms): 633 to 1,107 s each on 16 vCPUs (AMD EPYC, Intel Xeon).", "LAK ground state, with core levels and field gradients, in VASP (181 atoms): 637 s on 16 vCPUs (Intel Xeon).", "HSE06 ground state, with core levels and field gradients, in VASP (181 atoms): 2,688 s on 16 vCPUs (Intel Xeon)."]}